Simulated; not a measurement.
{"formula": "Ba2IrAgZn6", "space_group": "Fm-3m", "property": "Bader charges", "method": {"name": "r²SCAN, with Bader's analysis of the density", "program": "our DFT code", "known_error": "In our tests on over 100 crystals, our DFT code's and VASP's mean charges of an element differed by 0.01 e in the median, and by about 0.3 e at most, in perchlorates, where our DFT code's match a calculation with all the electrons."}, "notes": ["A Bader charge is not an oxidation state: in a salt it's usually smaller, and in an alloy it also counts how the atoms share the space.", "Our own script averages the atoms' charges, and gives any maximum of the density on a bond between two like atoms of a non-metal or metalloid to those atoms.", "Electrons between the atoms, as in an electride, count as an atom's unless the density has a maximum there.", "The values leave out spin–orbit coupling."], "values": {"mean_charges_e": {"Ba": 1.25, "Ir": -1.4, "Ag": -0.88, "Zn": -0.04}, "mean_basin_volumes_Å3": {"Ba": 28.7, "Ir": 26.6, "Ag": 23.6, "Zn": 21.7}}, "structure": {"cell": {"a": 9.833}, "sites": [["Ba", "8c", 0.25, 0.25, 0.25], ["Ir", "4a", 0, 0, 0], ["Ag", "4b", 0.5, 0.5, 0.5], ["Zn", "24e", 0.2458, 0, 0]], "relaxed_in": "r²SCAN", "starting_structure": "a calculated one from the Alexandria database"}, "ground_state": {"method": "r²SCAN", "program": "our DFT code", "energy_above_hull_meV_per_atom": 94, "magnetic_order": "none"}, "run_times": {"this_property": ["Our DFT code, r²SCAN single point with Bader charges (10 atoms, 7×7×7 k-mesh): 31 s on 4 vCPUs (Intel Xeon)."]}}